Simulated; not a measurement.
{"formula": "Cu2PdSiSe4", "space_group": "I-42m", "property": "band gap", "method": {"name": "HSE06, without phonons or spin–orbit coupling", "program": "dft", "known_error": "In our tests HSE06 closed several narrow gaps, of up to 0.3 eV, and an optical one of 0.75 eV. A zero can also be false where the real crystal has a lower symmetry."}, "notes": ["The calculation keeps the crystal's symmetry, so it could miss a gap that needs orbitals or charges to order, or atoms to pair."], "structure": {"cell": {"a": 5.706, "c": 10.357}, "sites": [["Cu", "4d", 0, 0.5, 0.25], ["Pd", "2a", 0, 0, 0], ["Si", "2b", 0, 0, 0.5], ["Se", "8i", 0.2344, 0.2344, 0.3747]], "relaxed_in": "r²SCAN", "starting_structure": "a calculated one from the Alexandria database"}, "values": {"band_gap_eV": 0.0}, "ground_state": {"method": "r²SCAN", "program": "dft", "energy_above_hull_meV_per_atom": 90, "band_gap_eV": 0.0, "magnetic_order": "none"}, "run_times": {"this_property": ["HSE06 single point with band energies (8 atoms, 5×5×5 k-mesh, bands at 9 k-points): 55 s on 16 vCPUs (Intel Xeon).", "HSE06 single point (8 atoms, 5×5×5 k-mesh): 24 s on 16 vCPUs (Intel Xeon).", "Together these used 21 vCPU-minutes."]}}